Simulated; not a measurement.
{"formula": "CaH2P2O7", "space_group": "C2/c", "property": "orbital make-up of the electronic states", "method": {"name": "r²SCAN, with Löwdin's projections of the states", "program": "our DFT code", "known_error": "In our tests on 61 crystals, our DFT code and VASP agreed within 0.05 eV on a centre and 1 point on a share nine times in ten, but another choice of orbitals often changes a share by 10 to 60% of itself, and typically moves a centre by 0.1 eV, or by 0.3 for an early metal's d and 0.7 for a metal's p."}, "notes": ["Our DFT code projects the states on free atoms' orbitals, made orthogonal by Löwdin's method, and our own script averages over energy, so counts and shares are approximate.", "A shell's centre is the mean energy of the middle 80% of its filled states, over all its element's atoms, and its marks are the means around their 10% and 90% points. Its count includes its share of the bonds, so a formally empty shell has one too.", "What a shell has below the lowest energy that is counted, as in the 2s bands of N, O and F, is left out, so its count can be short.", "Energies are from the valence-band top, and states are counted down to −12 eV. A shell may have gaps between its marks, so its centre is a mean and needn't be a level. Weight in a distant band can pull a mark far out, and the centre too.", "The shares of the highest filled and the lowest empty state are means over any states that are degenerate with them. Those within 0.3 eV can differ, since a flatter band nearby can outweigh that state.", "The empty d shell of Ca is projected on for the shares, and not for the counts.", "The d shell of Ca is wide enough to take in part of the neighbours' states, so its weight in the filled states can be too high.", "The remaining notes are on the crystal's structure and ground state.", "The gap in r²SCAN is typically 20 to 30% too narrow, by our tests."], "caution": "Some of these results are doubtful; see the notes after them.", "structure": {"cell": {"a": 7.355, "b": 8.094, "c": 9.81, "beta": 100.97}, "sites": [["Ca", "4a", 0, 0, 0], ["H", "8f", 0.2138, 0.293, 0.1509], ["P", "8f", 0.1643, 0.3849, 0.6907], ["O", "4e", 0, 0.5252, 0.25], ["O", "8f", 0.0918, 0.24, 0.6049], ["O", "8f", 0.1949, 0.1728, 0.174], ["O", "8f", 0.2433, 0.0206, 0.8755]], "relaxed_in": "r²SCAN", "starting_structure": "a calculated one from the Materials Project"}, "values": {"filled_shells": {"H 1s": {"electrons_per_atom": 0.4, "centre_eV": -7.17, "lower_mark_eV": -9.0, "upper_mark_eV": -3.9}, "P 3p": {"electrons_per_atom": 1.1, "centre_eV": -4.97, "lower_mark_eV": -8.5, "upper_mark_eV": -1.8}, "O 2p": {"electrons_per_atom": 5.1, "centre_eV": -2.54, "lower_mark_eV": -6.7, "upper_mark_eV": -0.3}}, "shares_within_0.3_eV_of_the_valence_band_top_percent": {"O 2p": 97, "P 3p": 1, "Ca 3d": 1, "the rest": 2}, "shares_within_0.3_eV_of_the_conduction_band_bottom_percent": {"H 1s": 8, "O 2p": 3, "Ca 3d": 2, "the rest": 86}, "shares_of_the_highest_filled_state_percent": {"O 2p": 98, "P 3p": 1, "the rest": 2}, "shares_of_the_lowest_empty_state_percent": {"H 1s": 8, "Ca 3d": 2, "O 2p": 1, "the rest": 89}}, "ground_state": {"method": "r²SCAN", "program": "our DFT code", "energy_above_hull_meV_per_atom": 0, "magnetic_order": "none"}, "notes_on_the_results": {"notes": ["The rest of the states lies in shells that aren't named, such as most elements' outer s, or in no orbital, as between the atoms. At the conduction-band bottom it is so large that the named shells are a poor description. Most metals' empty p shells aren't projected on, so their neighbours' counts and shares take in part of that weight."]}, "run_times": {"this_property": ["Our DFT code, r²SCAN single point with density of states, 2 runs (24 atoms, 75 k-points, 726-point k-mesh for the density of states): 29 to 31 s each on 16 vCPUs (AMD EPYC).", "Of these, the runs added for the analysis of the shells (methods run: r²SCAN) used 7.7 vCPU-minutes.", "Of these, the runs added for the analysis of the band edges (methods run: r²SCAN) used 8.3 vCPU-minutes.", "A calculation may also rest on runs that weren't added for it."]}}